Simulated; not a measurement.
{"formula": "CdInPSe", "space_group": "R3m", "property": "point defect", "of": {"defect": "C on P's site"}, "method": {"name": "r²SCAN+rVV10 supercell at one k-point, searched from several starting structures in PBEsol, corrected for its size, and set against HSE06's band edges", "program": "VASP 6.6.1, with our DFT code for the band edges and the permittivity, and pydefect 0.10.1 for the correction", "known_error": "Twenty-four acceptors' levels were 0.26 eV from measured ones on average, and mostly too deep; formation energies were 0.5 eV off for Schottky and Frenkel pairs, nearly all in halides, and a like calculation of neutral oxygen vacancies was 0.8 eV off."}, "notes": ["Charges from +1 to −1 were calculated, in a supercell of 48 atoms whose images lie 11.2 Å apart. There, at one mean-value k-point, away from Γ, VASP relaxed ten defect structures with PBEsol, and then, with r²SCAN+rVV10, the best at each charge that the defect held. A relaxation stops, often at its first step in the second functional, once it is predicted to gain under 4 meV more in the first or 8 meV in the second, and that gain is counted. One that runs out of steps may have up to 50 meV left. The size correction (after Kumagai and Oba) uses a static permittivity of 11.3 to 11.4 by axis.", "Only the nearest neighbours are listed, so longer bonds may be left out."], "caution": "Some of these results are doubtful; see the notes after them.", "structure": {"cell": {"a": 4.211, "c": 20.953}, "sites": [["Cd", "3a", 0, 0, 0], ["In", "3a", 0, 0, 0.4903], ["P", "3a", 0, 0, 0.1207], ["Se", "3a", 0, 0, 0.6165]], "relaxed_in": "r²SCAN+rVV10", "starting_structure": "a calculated one, made by putting other elements into a structure from the Materials Project or the Crystallography Open Database and relaxing it with the learned potential PET-OMat"}, "values": {"host_band_gap_eV": 1.36, "stable_charges": [0, -1], "transition_levels": [{"charges": "0/-1", "above_valence_band_eV": 0.05, "below_conduction_band_eV": 1.31, "kind": "shallow acceptor"}], "formation_energy_with_fermi_level_at_valence_band_top_eV": {"0": 3.45, "-1": 3.5}, "formation_energy_with_fermi_level_in_mid_gap_eV": 2.82, "growth_for_these_energies": {"favours_the_defect": "most", "chemical_potentials_from_elements_at_0_K_eV": {"C": 0.0, "P": -0.7}, "in_equilibrium_with": ["the phases into which the crystal would decompose, in its place", "elemental C", "elemental In", "solid InP from the Materials Project"]}}, "ground_state": {"method": "r²SCAN+rVV10", "program": "our DFT code", "energy_above_hull_meV_per_atom": 18, "magnetic_order": "none"}, "notes_on_the_results": {"notes": ["Aligned by the mean electrostatic potential, HSE06's valence-band top lies 0.24 eV below r²SCAN+rVV10's, and its conduction-band bottom 0.16 eV above r²SCAN+rVV10's, whose gap is 0.96 eV with the supercell's settings. Unless it is said below, a deep level stays put while those edges move, so its depth changes by that edge's shift.", "The level (0/−1) is shallow: no deeper state of its hole was found by a search that began in PBEsol, and a hydrogen-like model with a calculated band mass of 0.44 free-electron masses binds it by roughly 0.046 eV.", "At a charge of −1, it has 3 In at 2.21 Å and 1 Cd at 2.22 Å, where P had 1 Cd at 2.53 Å and 3 In at 2.55 Å.", "These energies put the crystal 18 meV per atom above its competing phases of other formulas, which is within the functional's error, so it is taken as level with them, which narrows the chemical potentials' range or fixes them.", "With the Fermi level at the valence-band top, the formation energy is 4.29 eV at a charge of +1. By these runs that charge is never stable, and in a larger cell the defect may not keep it.", "The remaining notes are on the crystal's structure and ground state.", "At its size, the gap in r²SCAN+rVV10 is typically 20 to 40% too narrow, by our tests, and can be under half the real one."]}, "run_times": {"this_property": ["Our DFT code, r²SCAN single point, 2 runs (4 atoms): 6 s (108 k-points) and 8 s (392 k-points) on 4 vCPUs (AMD EPYC).", "Our DFT code, r²SCAN single point with band energies, 5 runs (4 atoms): from 7 s (242 k-points, bands at 12 k-points) to 17 s (242 k-points, bands at 150 k-points) on 4 vCPUs (AMD EPYC), summing to 50 s.", "Our DFT code, HSE06 single point with band energies (4 atoms, 196 k-points, bands at 1 k-point): 36 s on 16 vCPUs (AMD EPYC).", "Our DFT code, r²SCAN DFPT Γ-point phonons, permittivity and Born charges with their ground state (4 atoms, 242 k-points, 1,323-point k-mesh for the density and further k-points of its own for the field's response): 41 s on 16 vCPUs (AMD EPYC).", "pydefect, finite-size charge corrections, 9 runs: 2 to 3 s each on 4 vCPUs (AMD EPYC), summing to 23 s.", "Its runs, timed or not, include those on the perfect crystal, and any on an element, but not those behind its hull of competing phases."]}}